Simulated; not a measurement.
{"formula": "CoF2", "space_group": "P4_2/mnm", "property": "refractive index and optical absorption", "method": {"name": "r²SCAN+U by independent particles, moved to HSE06's gap, without excitons, local fields, phonons or spin–orbit coupling", "program": "dft", "known_error": "We have no test on magnets, and in our tests on 54 other crystals with direct gaps over 1.2 eV, it missed the refractive index measured below the gap by 3% on average."}, "notes": ["In a magnet one shift for all transitions is crude, and those within an ion's own shell, which colour many such crystals, are missing.", "The onsets share the error of HSE06's gap. In our tests on 44 magnetic insulators of 3d metals, HSE06 missed the measured gap, mostly an edge of absorption, by 0.7 eV on average, and was usually too wide.", "The remaining notes are on the crystal's structure and ground state.", "In our tests on five chlorides and bromides, the gap in r²SCAN with a U was up to 1.5 eV too narrow. We have tested no fluoride, whose gap may be several eV too narrow.", "r²SCAN+U can choose the wrong magnetic order, or give one to a crystal that really has none."], "values": {"refractive_index_at_long_wavelengths": 1.54, "electronic_permittivity": 2.38, "refractive_index_at_589_nm": 1.55, "refractive_index_at_589_nm_by_polarisation": {"across c": 1.55, "along c": 1.57}, "birefringence_at_long_wavelengths": 0.02, "birefringence_at_589_nm": 0.02, "abbe_number": 67, "onset_of_direct_absorption_at_1_per_μm_eV": 6.21, "onset_above_band_gap_eV": 1.2, "onset_of_direct_absorption_at_10_per_μm_eV": 7.21, "direct_absorption_at_589_nm_per_μm": 0, "efficiency_of_an_ideal_solar_cell_0.5_μm_thick_by_direct_absorption_percent": 0.0}, "measured": ["The measured electronic permittivity is 2.25, in the basal plane, at room temperature, by infrared reflectivity, on a single crystal (Dubrovin et al., arXiv:2406.15574, 2024).", "Measured: electronic permittivity 2.25 (rutile, single crystal, in the basal plane, 300 K, infrared reflectivity).", "Measured: refractive index 1.524 (at 589 nm, middle principal value).", "Measured: refractive index 1.52 (at 589 nm, in the basal plane).", "Measured: refractive index 1.547 (at 589 nm, along c)."], "structure": {"cell": {"a": 4.684, "c": 3.2}, "sites": [["Co", "2a", 0, 0, 0], ["F", "4f", 0.3046, 0.3046, 0]], "relaxed_in": "r²SCAN+U (U = 2.3 eV on Co)", "starting_structure": "a measured one from the Crystallography Open Database"}, "ground_state": {"method": "r²SCAN+U", "program": "dft", "energy_above_hull_meV_per_atom": 0, "magnetic_order": "antiferromagnetic"}, "notes_on_the_results": {"notes": ["Every transition is moved up by 1.18 eV, which makes the least direct gap 5.04 eV, as in HSE06. The band gap in HSE06 is 5.02 eV, and without phonons nothing is absorbed between the two.", "The transition across r²SCAN+U's least direct gap, at R, is forbidden or nearly so: its Kane energy 2|p|²/m is under 0.01 eV. No transition at that point up to 3.0 eV higher has a mean Kane energy of 1 eV.", "Direct absorption that is under 1 per μm, but can still matter in a thick piece, begins at the least direct gap of 5.04 eV.", "The polarisations' onsets lie close together: their spread, from where one reaches 1 per μm to where all do, is 0.03 eV.", "Up to 12 eV, the mean ε₂, smoothed, has peaks of 0.34 at 6.5 eV, 1.4 at 7.7 eV, 1.3 at 8.2 eV and 2.5 at 10.5 eV."]}, "run_times": {"this_property": ["HSE06 single point with band energies (6 atoms, 64 k-points, bands at 3 k-points, spin-polarised): 16 s on 16 vCPUs (AMD EPYC).", "r²SCAN+U single point with independent-particle optics, 2 runs (6 atoms, 512 k-points, spin-polarised): 61 s (1 k-point for the optics, 21 empty bands) and 1.7 min (27 empty bands) on 4 vCPUs.", "Together these used 15 vCPU-minutes."]}}